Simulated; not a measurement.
{"formula": "Li4Al3Ge3O12Cl", "space_group": "P-43n", "property": "dielectric response", "method": {"name": "r²SCAN perturbation theory, at 0 K", "program": "dft", "known_error": "In our tests against measurements, in r²SCAN, electronic permittivities of main-group and closed-shell compounds were typically 4% too high (65 crystals), and static ones under 20 were 4% off (85, mostly measured at room temperature)."}, "notes": ["The indices and the reflectance, at normal incidence, hold well below the gap and above the vibrations, and the polarisability is by Clausius and Mossotti's relation.", "Tensors have x along a and y in the plane of a and b, and a Born tensor is that of the atom at its site's listed position, with a row for each direction of the field.", "The listed frequencies are harmonic, at Γ and transverse, with each degenerate set given once. Stability away from Γ wasn't calculated.", "The static permittivity is for a cell that keeps its shape, so it leaves out any part from a piezoelectric strain.", "The remaining notes are on the crystal's structure and ground state.", "The gap in r²SCAN is typically 20 to 30% too narrow, by our tests."], "structure": {"cell": {"a": 8.591}, "sites": [["Li", "8e", 0.1717, 0.1717, 0.1717], ["Al", "6c", 0.25, 0.5, 0], ["Ge", "6d", 0.25, 0, 0.5], ["O", "24i", 0.1002, 0.3634, 0.6371], ["Cl", "2a", 0, 0, 0]], "relaxed_in": "r²SCAN", "starting_structure": "a calculated one from the Materials Project"}, "values": {"static_permittivity": 5.39, "electronic_permittivity": 2.51, "ionic_permittivity": 2.88, "refractive_index": 1.58, "principal_refractive_indices": [1.583, 1.583, 1.583], "birefringence": 0.0, "reflectance_below_the_gap": 0.051, "electronic_polarisability_Å3_per_formula_unit": 25.3, "static_permittivity_tensor": [[5.39, 0, 0], [0, 5.39, 0], [0, 0, 5.39]], "electronic_permittivity_tensor": [[2.51, 0, 0], [0, 2.51, 0], [0, 0, 2.51]], "born_charges_e": [{"site": "Li", "mean": 1.07, "tensor": [[1.07, -0.03, 0.04], [0.04, 1.07, -0.03], [-0.03, 0.04, 1.07]]}, {"site": "Al", "mean": 2.57, "tensor": [[2.94, 0, 0], [0, 2.38, 0.41], [0, -0.41, 2.38]]}, {"site": "Ge", "mean": 3.04, "tensor": [[3.32, 0, 0], [0, 2.9, -0.23], [0, 0.23, 2.9]]}, {"site": "O", "mean": -1.67, "tensor": [[-1.45, 0.12, 0.04], [0.14, -1.8, -0.59], [-0.08, -0.59, -1.75]]}, {"site": "Cl", "mean": -1.06}], "infrared_active_frequencies_cm-1": [104, 110, 152, 174, 246, 265, 277, 317, 349, 364, 404, 414, 632, 662, 688, 808, 815, 825], "permittivity_that_each_adds": [0.0, 0.35, 0.0, 0.01, 0.02, 0.27, 0.41, 0.15, 0.0, 0.59, 0.12, 0.2, 0.0, 0.22, 0.08, 0.03, 0.42, 0.0], "other_optical_frequencies_cm-1": [102, 123, 129, 151, 156, 167, 206, 232, 249, 262, 271, 272, 295, 310, 321, 339, 348, 391, 392, 397, 420, 468, 472, 542, 549, 550, 608, 619, 675, 690, 790, 824, 847, 860, 869, 902, 908], "highest_polar_longitudinal_frequency_cm-1": 908}, "ground_state": {"method": "r²SCAN", "program": "dft", "energy_above_hull_meV_per_atom": 12, "magnetic_order": "none"}, "notes_on_the_results": {"notes": ["Of the 2.88 that the ions add to the mean permittivity, 0.59 comes from the vibration at 364 cm⁻¹ (kinetic energy 40% O, 23% Li, 21% Ge and 16% Al), 0.42 from that at 815 cm⁻¹ (80% O and 14% Al) and 0.41 from that at 277 cm⁻¹ (78% O and 13% Ge). The lowest vibration that adds 0.1 or more is at 110 cm⁻¹ (92% Cl), and adds 0.35. The polar vibrations' mean frequency, weighted by what each adds and taken over inverse squares, is 244 cm⁻¹.", "The lowest optical vibration's kinetic energy is 93% Cl, and the highest one's 79% O and 20% Al."]}, "run_times": {"this_property": ["r²SCAN DFPT Γ-point phonons, permittivity and Born charges with their ground state (46 atoms, 3×3×3 k-mesh, further k-points of its own for the field's response): 88 s on 16 vCPUs (AMD EPYC)."]}}